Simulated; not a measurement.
{"formula": "Mn3SbTe3", "space_group": "P6_3/m", "property": "surface energy and work function", "of": {"face": "(0 0 0 1)", "termination": "Mn3SbTe3, with Mn3SbTe3 at 2.01 Å beneath it as cut"}, "method": {"name": "r²SCAN+rVV10 on a slab", "program": "dft", "known_error": "In our r²SCAN tests on four faces of Fe and Ni, work functions were 0.25 to 1.0 eV too low, and Fe's mean surface energy matched measurement; other magnets' are untested."}, "notes": ["The slab was started in the crystal's magnetic order, and no other was tried at the face.", "The surface stress is rough: in our test on one face of a metal, it went from 0.8 to 1.9 N/m with the mesh and the thickness.", "The moments are sizes, for each element's outermost atoms, however deep those lie. Each is within a sphere whose radius is about 0.4 of its atom's shortest bond, so a change in that bond at the face changes the value by that alone.", "The slab is bare and stoichiometric. A learned potential (PET-OMat) chose its cut and starting positions, from which r²SCAN+rVV10 relaxed it. A reconstruction may have been missed, and no other thickness was tried.", "The values leave out spin–orbit coupling.", "The remaining notes are on the crystal's structure and ground state.", "r²SCAN+rVV10 can give a metal moments that are too large, or that the real one lacks, and can choose the wrong order.", "r²SCAN's large moments on Mn made several metals' volumes over 5% too large in our tests."], "caution": "Some of these results are doubtful; see the notes after them.", "structure": {"cell": {"a": 10.388, "c": 4.027}, "sites": [["Mn", "6h", 0.4829, 0.1198, 0.25], ["Sb", "2c", "1/3", "2/3", 0.25], ["Te", "6h", 0.3512, 0.2946, 0.25]], "relaxed_in": "r²SCAN+rVV10", "starting_structure": "a calculated one, made by putting other elements into a structure from the Materials Project or the Crystallography Open Database and relaxing it with the learned potential PET-OMat", "slab": {"atoms": 42, "thickness_A": 12.1, "surface_cell": {"a": 10.39, "b": 10.39, "gamma": 120.0}}}, "values": {"surface_energy_J_per_m2": 0.47, "work_function_eV": null, "tensile_surface_stress_averaged_over_directions_N_per_m": 0.2, "outer_atoms_move_out_from_slab_middle_A": {"Mn": -0.32, "Sb": -0.03, "Te": 0.4}, "moment_within_spheres_of_topmost_atoms_μB": {"Mn": 4.18, "Sb": 0.47}, "their_moment_within_spheres_in_the_crystal_μB": {"Mn": 3.95, "Sb": 0.36}}, "ground_state": {"method": "r²SCAN+rVV10", "program": "dft", "energy_above_hull_meV_per_atom": 127, "magnetic_order": "antiferromagnetic"}, "notes_on_the_results": {"notes": ["The crystal has next to no gap, but the slab has one of 0.39 eV, and its Fermi level is taken at the middle of that. So its levels are unreliable, and aren't given as values.", "The cut breaks 6.4 Mn–Sb (2.90 Å) and 6.4 Mn–Te (2.77 Å) bonds per nm², besides 3.2 Mn–Mn (3.35 Å) contacts, for the two new faces together.", "The remaining notes are on the crystal's structure and ground state.", "Against the structure on which the magnetic orders were first compared, the lowest one's relaxation strains the crystal by up to 1.7% and shifts atoms by up to 0.12 Å."]}, "run_times": {"this_property": ["The learned potential PET-OMat, first guess at the structure, which DFT may not use (14 atoms): 13 s on 4 vCPUs (AMD EPYC).", "The learned potential PET-OMat, screening and relaxations of candidate slabs, 3 runs (at most 96 atoms): from 32 s (1 face) to 4.1 min (12 faces) on 16 vCPUs, summing to 6.3 min.", "r²SCAN+rVV10 relaxation in a fixed cell, 4 runs (spin-polarised, cell with vacuum, 6 steps): from 1.8 min (42 atoms, 16 k-points) to 5.2 min (28 atoms, 27 k-points) on 16 vCPUs (Intel Xeon), summing to 15 min.", "r²SCAN+rVV10 single point, 7 runs (spin-polarised): from 63 s (14 atoms, 612 k-points) to 3.9 min (28 atoms, 56 k-points, cell with vacuum) on 16 vCPUs (Intel Xeon), summing to 19 min.", "r²SCAN+rVV10 single point with band energies (42 atoms, 36 k-points, bands at 6 k-points, spin-polarised, cell with vacuum): 7.4 min on 16 vCPUs (Intel Xeon).", "Together these used 13 vCPU-hours.", "These runs were for 4 cuts of its faces together."]}}